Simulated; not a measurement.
{"formula": "CoTaWO6", "space_group": "P4_2nm", "property": "magnetic ground state among collinear orders", "method": {"name": "r²SCAN+U (U = 2.3 eV on Co and 3 eV on W)", "program": "dft", "known_error": "On oxides and halides with a U in our tests, it told rightly whether a magnet has a net moment or is an antiferromagnet in 158 of 184, missed measured ordered moments by 0.3 μB on average, and gave an order to 10 of 11 that really have none. Its competing phases and elements may have used any of our builds. Put on one zero, their energies agreed within 0.13 meV per atom in nine of ten, but about one magnetic run in fifty ended in another state."}, "notes": ["The moments are spins alone, and a site's is that within a sphere whose radius is about 0.4 of its atom's shortest bond. That holds only a third to three quarters of a 4d or 5d ion's spin.", "A label such as O2 counts that element's sites, in the structure's order.", "The values with spin–orbit coupling rest on a further run, with no atom moved and the spins started along c. All the others leave it out.", "The gap in r²SCAN+U may be too narrow, but a U on Mo or W can also open a gap in a crystal that is really a metal.", "The magnetic orders were compared without spin–orbit coupling, which is strong on W, and can change which is lowest."], "caution": "Some of these results are doubtful; see the notes after them.", "values": {"magnetic_order": "antiferromagnetic", "kind_of_order_is_decided_in_this_method": true, "net_moment_μB_per_formula_unit": 0.0, "site_moments_μB": {"Co": [2.59, -2.59], "W": [0.44, -0.44], "O2": [0.05, -0.05]}, "with_spin_orbit": {"sizes_of_spin_moments_μB": {"Co": 2.59, "W": 0.43}}, "without_it_on_the_same_k_points": {"sizes_of_spin_moments_μB": {"Co": 2.59, "W": 0.44}}, "list_of_orders": [{"order": "the ground state's order (spins opposed in none of the Co–W pairs at 3.11 Å, half at 3.65 Å and all of the Co–Co pairs at 4.67 Å)", "energy_meV_per_magnetic_atom": -27}, {"order": "spins opposed in all of the Co–W pairs at 3.11 Å, half at 3.65 Å and all of the Co–Co pairs at 4.67 Å", "energy_meV_per_magnetic_atom": -24}, {"order": "spins opposed in none of the Co–W pairs at 3.11 Å, all at 3.65 Å and none of the Co–Co pairs at 4.67 Å", "energy_meV_per_magnetic_atom": -23}, {"order": "Co opposed to W (spins opposed in all of the Co–W pairs at 3.11 Å, all at 3.65 Å and none of the Co–Co pairs at 4.67 Å)", "energy_meV_per_magnetic_atom": -20}, {"order": "parallel spins", "energy_meV_per_magnetic_atom": 0}]}, "structure": {"cell": {"a": 4.673, "c": 9.316}, "sites": [["Co", "2a", 0, 0, 0], ["Ta", "2a", 0, 0, 0.3369], ["W", "2a", 0, 0, 0.6662], ["O", "4c", 0.1923, 0.1923, 0.4979], ["O", "4c", 0.204, 0.204, 0.8247], ["O", "4c", 0.2109, 0.2109, 0.1763]], "relaxed_in": "r²SCAN+U (U = 2.3 eV on Co and 3 eV on W)", "starting_structure": "a calculated one from the Alexandria database"}, "ground_state": {"method": "r²SCAN+U", "program": "dft", "energy_above_hull_meV_per_atom": 15}, "notes_on_the_results": {"notes": ["By their coarse meshes of k-points, the list's energies can be several meV off.", "The lowest calculated mixture of competing phases rests on the fitted energy of Co, with which that metal's compounds are usually off by 0.1 eV for each of its atoms, and seldom by over 0.3. Alloys and other metal-rich compounds of Co are left out in r²SCAN+U, and one of them might lower the mixture.", "Spins are parallel out to 3.11 Å, and opposed in half of the Co–W pairs at 3.65 Å and in all of the Co–Co pairs at 4.67 Å.", "This is the lowest state found from 15 collinear starts. The list's distances and energies, per Co or W atom, are from rougher runs with fewer k-points, on the structure relaxed from parallel spins. With the two compared states relaxed and with the full k-points, this state lies 28 meV per Co or W atom below parallel spins. The list leaves out further states, from −22 up.", "The electrons with a U may settle in several states, and this is the lowest that a search found in this cell."]}}